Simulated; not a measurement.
{"formula": "FeS2", "space_group": "Pa-3", "property": "the elastic constants, and the bulk, shear and Young's moduli", "method": {"name": "small strains, starting from the crystal as relaxed in r²SCAN+rVV10", "program": "our DFT code", "run_in": "r²SCAN+rVV10", "as_run": ["Our DFT code strained the relaxed crystal, in r²SCAN+rVV10."], "in_general": "The cell is strained slightly along each independent direction, its atoms are relaxed, and the elastic constants are read from the stresses, in the ground state's own method and magnetic order. The moduli are Hill's means for a dense polycrystal at 0 K. They say how a perfect crystal gives at first, and nothing of when it yields or breaks. Our DFT code, VASP or ABINIT gives the forces and stresses, and our own scripts fit the constants to them. Outside our DFT code they also relax the atoms, and they correct VASP's stress for its cutoff."}, "notes": ["Our DFT code strained the relaxed crystal, in r²SCAN+rVV10."], "values": {"bulk_modulus_in_GPa": 162, "shear_modulus_in_GPa": 149, "Young's_modulus_in_GPa": 342}, "structure": {"cell": {"a": 5.386}, "sites": [["Fe", "4a", 0, 0, 0], ["S", "8c", 0.3847, 0.3847, 0.3847]], "relaxed_in": "r²SCAN+rVV10", "starting_structure": "a measured one from the Crystallography Open Database"}, "notes_on_the_results": {"notes": ["Elastic constants in GPa (atoms relaxed under strains of about 1%): C₁₁ = 422, C₁₂ = 31.8, C₄₄ = 124.", "A polycrystal, by Hill's mean: bulk modulus 162 GPa, shear modulus 149 GPa, Young's modulus 342 GPa, Poisson's ratio 0.15."]}, "run_times": {"this_calculation": ["Our DFT code, r²SCAN+rVV10 relaxation in a fixed cell for the elastic constants, 2 runs (12 atoms, 432 k-points, 3 steps): 2.4 min each on 16 vCPUs (Intel Xeon)."]}}